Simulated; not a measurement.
{"formula": "Pb6B10O21", "space_group": "P-1", "property": "point defect", "of": {"defect": "interstitial O"}, "method": {"name": "HSE06 supercell at one k-point, with the atoms held where r²SCAN left them after a search in PBEsol, and corrected for its size", "program": "VASP 6.6.1, with our DFT code for the band gap and the permittivities, and pydefect 0.10.1 for the correction"}, "notes": ["Each charge's spin was chosen at a k-point that splits degenerate levels, and in PBEsol unless another came close there, so a higher one may be the true one. Only its likeliest places were calculated, so a lower one may have been missed. Only the nearest neighbours are listed, so longer bonds may be left out.", "The remaining notes are on the crystal's structure and ground state.", "The gap in r²SCAN is typically 20 to 30% too narrow, by our tests.", "With spin–orbit coupling a gap in r²SCAN is usually too narrow, so it needn't be nearer the real one than the gap without."], "caution": "Some of these results are doubtful; see the notes after them.", "values": {"host_band_gap_eV": 4.36, "stable_charges": [2, 0, -1, -2], "transition_levels": [{"charges": "+2/0", "above_valence_band_eV": 0.37, "below_conduction_band_eV": 3.98}, {"charges": "0/-1", "above_valence_band_eV": 1.64, "below_conduction_band_eV": 2.72}, {"charges": "-1/-2", "above_valence_band_eV": 1.76, "below_conduction_band_eV": 2.6}]}, "structure": {"cell": {"a": 6.848, "b": 7.007, "c": 11.185, "alpha": 82.92, "beta": 78.3, "gamma": 61.16}, "sites": [["Pb", "2i", 0.0344, 0.7608, 0.5898], ["Pb", "2i", 0.241, 0.2638, 0.064], ["Pb", "2i", 0.3438, 0.1433, 0.6986], ["B", "2i", 0.1674, 0.5344, 0.2979], ["B", "2i", 0.2179, 0.869, 0.9451], ["B", "2i", 0.2768, 0.8255, 0.2415], ["B", "2i", 0.4444, 0.5672, 0.796], ["B", "2i", 0.4727, 0.3291, 0.4272], ["O", "1a", 0, 0, 0], ["O", "2i", 0.0312, 0.4816, 0.7112], ["O", "2i", 0.1135, 0.7674, 0.2938], ["O", "2i", 0.2328, 0.0375, 0.2379], ["O", "2i", 0.2455, 0.4286, 0.4179], ["O", "2i", 0.2604, 0.6828, 0.8919], ["O", "2i", 0.3519, 0.4227, 0.2002], ["O", "2i", 0.3717, 0.6641, 0.6739], ["O", "2i", 0.3737, 0.9359, 0.9455], ["O", "2i", 0.4475, 0.7778, 0.471], ["O", "2i", 0.4989, 0.6697, 0.2001]], "relaxed_in": "r²SCAN", "starting_structure": "a measured one from the Crystallography Open Database"}, "ground_state": {"method": "r²SCAN", "program": "our DFT code", "energy_above_hull_meV_per_atom": 1, "magnetic_order": "none"}, "notes_on_the_results": {"notes": ["Charges from +2 to −2 were calculated, in a supercell of 111 atoms whose images lie 11.9 Å apart. There, at one mean-value k-point, away from Γ, VASP relaxed 17 defect structures with PBEsol, and then, with r²SCAN, the best at each charge that the defect held. A relaxation stops, often at its first step in the second functional, once it is predicted to gain under 4 meV more in the first or 8 meV in the second, and that gain is counted. One that runs out of steps may have up to 50 meV left. The size correction (after Kumagai and Oba) uses a static permittivity taken as 10.6 to 19.3 by axis. In our DFT code's perturbation theory with r²SCAN a polar vibration is too near zero in frequency to fix the permittivity, and that vibration is taken as real and very soft.", "VASP then ran HSE06 on six of the defect's structures and on the perfect cell, with the atoms held. Those are the states that were stable in r²SCAN or might become so, and the hybrid hasn't tested any other charge. The valence-band top is the perfect cell's highest level, moved by r²SCAN's step from its k-point to the true top, and the gap of 4.4 eV is HSE06's by our DFT code. These values leave out spin–orbit coupling, which narrows the ground state's gap by 0.22 eV.", "As the Fermi level rises through the gap, the defect's charge goes from +2 to 0, then −1, then −2. (+2/0) lies 0.37 eV above the valence-band top and 3.98 eV below the conduction-band bottom. It takes more than one electron at once (negative U), and there the charge +1 lies 0.12 eV higher. (0/−1) lies 1.64 eV above the valence-band top and 2.72 eV below the conduction-band bottom. (−1/−2) lies 1.76 eV above the valence-band top and 2.60 eV below the conduction-band bottom.", "Counting from the valence-band top, the study from r²SCAN's energies, in the same gap, has (+2/0) at 0.52 eV; (0/−1) at 1.36 eV; (−1/−2) at 1.83 eV.", "At a charge of −2, it has 1 B at 1.34 Å, and one O atom has moved 1.2 Å away from it. At a charge of −1, with one unpaired electron and 70% of the atoms' spin on one O and one Pb, it has 2 Pb at 2.18 to 2.32 Å, and one O atom has moved 0.9 Å away from it. At a charge of 0, it has 1 O at 1.48 Å. At a charge of +2, it has 2 Pb at 2.09 Å.", "At a charge of +1, HSE06 leaves a force of 1.0 eV/Å, net of any in the perfect cell, on an atom of a localised state that misses being stable by 0.12 eV, so that state might gain up to some tenths of an eV by relaxing.", "The charge −1 is stable by only 0.06 eV, which is within this method's error, so it may not be stable at all. In the study in r²SCAN, the last hole at a charge of +2 is bound hardly more deeply, if at all, than one that traps itself in the perfect crystal, which gains 0.44 eV with its self-interaction avoided. So it may belong or pass to the host, and that charge may not be stable. In such a compound of Pb, HSE06's gap may be too wide as well as too narrow, and the levels' depths err with it."], "on_the_method": {"known_error": "This sort of defect wasn't checked systematically, but donors' levels deeper than 0.1 eV were 0.3 eV from measured ones on average, and anion vacancies' 0.5 eV."}}, "run_times": {"this_property": ["Our DFT code, r²SCAN single point (37 atoms, 24 k-points): 6 s on 16 vCPUs (AMD EPYC).", "Our DFT code, HSE06 single point with band energies (37 atoms, 18 k-points, bands at 3 k-points): 3.5 min on 16 vCPUs (AMD EPYC).", "Our DFT code, r²SCAN single point with band energies (37 atoms, 48 k-points, bands at 4 k-points): 16 s on 16 vCPUs (AMD EPYC).", "Our DFT code, r²SCAN DFPT Γ-point phonons, permittivity and Born charges with their ground state (37 atoms, 24 k-points, further k-points of its own for the field's response): 2.1 min on 16 vCPUs (Intel Xeon).", "pydefect, finite-size charge corrections, 32 runs: 2 to 6 s each on 4 vCPUs (AMD EPYC), summing to 1.7 min.", "Its runs, timed or not, include those on the perfect crystal, and the semilocal search for the defect's structures."]}}